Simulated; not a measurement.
{"formula": "Cs2LiNpCl6", "space_group": "Fm-3m", "property": "band gap", "method": {"name": "HSE06, without phonons or spin–orbit coupling", "program": "dft", "known_error": "We have no test on such magnets, and in our tests on four magnetic dioxides of actinides HSE06 missed the measured gap by 0.3 eV on average."}, "notes": ["The least direct gap is taken within one spin.", "HSE06 with spin–orbit coupling isn't set up here for magnets.", "Spin–orbit coupling, which is left out, splits a partly filled f shell, and may change this gap markedly.", "The remaining notes are on the crystal's structure and ground state.", "A partly filled 5f shell has several states in r²SCAN, and a calculation can end in one that is up to 0.1 eV per atom above the lowest, with another gap and another ranking of the magnetic orders.", "The ground state's moments on neptunium are the spins alone, without the orbital moments that spin–orbit coupling brings. The real moments on neptunium, and their order, may be quite different, or they may vanish.", "r²SCAN puts the filled 5f levels of neptunium too high and the empty ones too low, so the real gap may be much wider than r²SCAN's, as it was by 1.5 to 2 eV in our tests of three dioxides.", "r²SCAN+rVV10 can choose the wrong magnetic order, or give one to a crystal that really has none."], "caution": "The crystal's structure or ground state is in some doubt; see the notes after the results.", "values": {"band_gap_eV": 3.73, "gap_type": "indirect, but nearly direct", "least_direct_gap_eV": 3.75, "band_gap_with_spin_orbit_eV": null}, "structure": {"cell": {"a": 10.544}, "sites": [["Cs", "8c", 0.25, 0.25, 0.25], ["Li", "4a", 0, 0, 0], ["Np", "4b", 0.5, 0.5, 0.5], ["Cl", "24e", 0.2421, 0, 0]], "relaxed_in": "r²SCAN+rVV10", "starting_structure": "a calculated one from the Alexandria database"}, "ground_state": {"method": "r²SCAN+rVV10", "program": "dft", "energy_above_hull_meV_per_atom": null, "band_gap_eV": 1.84, "magnetic_order": "ferromagnetic", "kind_of_order_is_decided_in_this_method": false}, "notes_on_the_results": {"notes": ["Both edges belong to the majority spin.", "Whether the gap is direct is judged in the zone of the calculated cell, which is twice as large as the crystal's primitive cell and folds its bands.", "HSE06 was started in more than one way, since it can stay in whichever state of an open shell it begins with.", "The run that is given began from the filling of the orbitals that the r²SCAN+rVV10 ground state began from.", "It ends 0.5 meV per atom below the state that HSE06 reaches from r²SCAN+rVV10's moments alone, on the same structure.", "The remaining notes are on the crystal's structure and ground state.", "The magnetic order is undecided, since the lowest states are too close to rank with confidence. The spins lie 7.4 Å or more apart and hardly couple, so they would be paramagnetic at all but the lowest temperatures.", "An order of the f orbitals strains the crystal by up to 0.3% and shifts atoms by up to 0.02 Å, which is averaged out in the structure that is given.", "The f electrons can settle in several states here, and a plain start needn't reach the lowest. So after a first relaxation and search of the magnetic orders, the DFT code searched for it, on coarse settings and with no symmetry imposed. The r²SCAN+rVV10 structure and order were then found again, starting from that search's orbitals, which may have less symmetry than the structure that is given. A lower state may still exist, as in a larger cell. The crystal isn't compared with competing phases, since their orbitals weren't searched in that way. The ground state wasn't run with spin–orbit coupling, since such a run can't be started from chosen orbitals here."]}, "run_times": {"this_property": ["HSE06 single point with band energies (20 atoms, 15 k-points, bands at 6 k-points, spin-polarised): 28 min on 16 vCPUs (Intel Xeon).", "HSE06 single point with band energies, 2 runs (20 atoms, 15 k-points, bands at 6 k-points, spin-polarised): 8.9 to 10 min each on 32 vCPUs (Intel Xeon).", "PBEsol+U single point, 2 runs (20 atoms, 4 k-points, spin-polarised): 2.1 min each on 4 vCPUs (Intel Xeon).", "PBEsol+U single point (20 atoms, 4 k-points, spin-polarised): 7 s on 16 vCPUs (Intel Xeon).", "PBEsol+U search for the lowest filling of the orbitals (20 atoms, 4 k-points, spin-polarised, light settings): 4.0 min on 4 vCPUs (Intel Xeon).", "Together these used 18 vCPU-hours."]}}